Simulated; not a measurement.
{"formula": "ScPd2Al", "space_group": "Fm-3m", "property": "electron–phonon coupling and superconductivity", "method": {"name": "Harmonic phonons and their coupling to the electrons by linear response in r²SCAN, without spin–orbit coupling, and then the isotropic Eliashberg equations, with an assumed μ* of 0.13, the conventional value (arXiv:cond-mat/9604124), which we take at the phonons' root mean square energy", "program": "dft", "known_error": "In our tests on 39 superconductors it gave 0.3 to 5.5 times the measured transition temperature, and typically 1.3 times, on 20 its λ was typically 1.5 times the value inferred from experiment, and a few metals that hardly superconduct, or don't, got transitions of up to 12 K."}, "notes": ["The mesh of phonons stands for a supercell 13 Å wide. The electrons' smearing of 0.4 eV, with which the phonons were calculated, can hide a weak charge-density wave. For the sums over the Fermi surface, the phonons and their coupling were interpolated onto a much denser mesh.", "Our own script gets the gap at 0 K, which is Δ and not 2Δ, from the isotropic transition by Mitrović's fit, the coherence length from that gap, and the penetration depth from λ and the plasma energy, as means over directions for a crystal without defects."], "caution": "Some of these results are doubtful; see the notes after them.", "structure": {"cell": {"a": 6.342}, "sites": [["Sc", "4a", 0, 0, 0], ["Pd", "8c", 0.25, 0.25, 0.25], ["Al", "4b", 0.5, 0.5, 0.5]], "relaxed_in": "r²SCAN", "starting_structure": "a calculated one from the Materials Project"}, "values": {"electron_phonon_coupling_lambda": 0.51, "lambda_by_the_element_that_moves": {"Sc": 0.06, "Pd": 0.41, "Al": 0.04}, "three_lowest_branches_share_of_lambda_percent": 67, "most_strongly_coupled_share_of_the_zone_that_gives_half_of_lambda_percent": 32, "superconducting_temperature_K": 0.8, "superconducting_temperature_at_other_mu_star_K": {"0.10": 1.3, "0.16": 0.43}, "superconducting_temperature_anisotropic_K": 1.1, "superconducting_temperature_by_mcmillans_formula_K": 0.93, "superconducting_temperature_by_allen_and_dynes_formula_K": 0.95, "superconducting_gap_meV": 0.12, "gap_spread_percent": 100, "london_penetration_depth_nm": 41, "coherence_length_nm": 770, "sommerfeld_coefficient_with_phonon_enhancement_mJ_per_K2_per_mol_of_formula_units": 6.7, "states_of_both_spins_at_fermi_level_per_eV_per_atom": 0.47, "plasma_energy_eV": 5.9, "root_mean_square_fermi_speed_1e6_m_per_s": 0.68, "coupling_weighted_logarithmic_mean_phonon_energy_meV": 9.7, "coupling_weighted_root_mean_square_phonon_energy_meV": 14, "lambda_times_mean_square_phonon_energy_meV2": 100, "phonon_energy_below_which_half_of_lambda_lies_meV": 9.8, "highest_phonon_energy_meV": 38}, "ground_state": {"method": "r²SCAN", "program": "dft", "energy_above_hull_meV_per_atom": 0, "magnetic_order": "none"}, "notes_on_the_results": {"notes": ["The anisotropic transition temperature is from equations that let the gap vary over the Fermi surface, and follow the density of states away from the Fermi level. At a quarter of that temperature, the middle 90% of the states at the Fermi level have gaps of 0.06 to 0.20 meV, a spread of 103% of their mean.", "With an eighth of the points on the mesh for the Fermi surface, λ comes out 3% lower, and the transition within 0.1 K. The full mesh's density of states is within 3% of the converged one. The phonons' own mesh wasn't refined. The phonons were calculated directly at none of the wavevectors that would double the primitive cell, so an instability there could be missed.", "The remaining notes are on the crystal's structure and ground state.", "Learned potentials relaxed some other structures of this formula and put them higher, and DFT didn't calculate them, so one may still be lower."]}, "run_times": {"this_property": ["r²SCAN single point (4 atoms, 5×5×5 k-mesh): 5 s on 4 vCPUs (AMD EPYC).", "r²SCAN relaxation, 2 runs (4 atoms): 6 s (9×9×9 k-mesh, 4 steps) and 11 s (15×15×15 k-mesh, 3 steps) on 4 vCPUs (AMD EPYC).", "r²SCAN DFPT electron–phonon coupling with its ground state, Boltzmann resistivity and Eliashberg equations (4 atoms, 9×9×9 k-mesh, 3×3×3 q-mesh, 22×22×22 fine k- and q-mesh): 10 min on 16 vCPUs (AMD EPYC).", "Together these used 2.7 vCPU-hours."]}}